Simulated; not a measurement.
{"formula": "C2H8NNaO6P2", "space_group": "P-1", "property": "orbital make-up of the electronic states", "method": {"name": "r²SCAN+rVV10, with Löwdin's projections of the states", "program": "our DFT code", "known_error": "In our tests on 61 crystals, our DFT code and VASP agreed within 0.05 eV on a centre and 1 point on a share nine times in ten, but another choice of orbitals often changes a share by 10 to 60% of itself, and typically moves a centre by 0.1 eV, or by 0.3 for an early metal's d and 0.7 for a metal's p."}, "notes": ["Our DFT code projects the states on free atoms' orbitals, made orthogonal by Löwdin's method, and our own script averages over energy, so counts and shares are approximate.", "A shell's centre is the mean energy of the middle 80% of its filled states, over all its element's atoms, and its marks are the means around their 10% and 90% points. Its count includes its share of the bonds, so a formally empty shell has one too.", "What a shell has below the lowest energy that is counted, as in the 2s bands of N, O and F, is left out, so its count can be short.", "Energies are from the valence-band top, and states are counted down to −12 eV. A shell may have gaps between its marks, so its centre is a mean and needn't be a level. Weight in a distant band can pull a mark far out, and the centre too.", "The shares of the highest filled and the lowest empty state are means over any states that are degenerate with them. Those within 0.3 eV can differ, since a flatter band nearby can outweigh that state.", "The remaining notes are on the crystal's structure and ground state.", "The gap in r²SCAN+rVV10 is typically 20 to 30% too narrow, by our tests."], "caution": "Some of these results are doubtful; see the notes after them.", "values": {"filled_shells": {"C 2p": {"electrons_per_atom": 3.2, "centre_eV": -4.08, "lower_mark_eV": -8.3, "upper_mark_eV": -1.0}, "P 3p": {"electrons_per_atom": 1.3, "centre_eV": -5.01, "lower_mark_eV": -8.7, "upper_mark_eV": -2.3}, "O 2p": {"electrons_per_atom": 5.0, "centre_eV": -2.59, "lower_mark_eV": -6.7, "upper_mark_eV": -0.6}, "N 2p": {"electrons_per_atom": 3.9, "centre_eV": -6.69, "lower_mark_eV": -8.8, "upper_mark_eV": -2.9}, "H 1s": {"electrons_per_atom": 0.5, "centre_eV": -5.76, "lower_mark_eV": -9.6, "upper_mark_eV": -2.5}}, "shares_within_0.3_eV_of_the_valence_band_top_percent": {"O 2p": 75, "C 2p": 15, "H 1s": 2, "N 2p": 2, "P 3p": 1, "the rest": 4}, "shares_within_0.3_eV_of_the_conduction_band_bottom_percent": {"H 1s": 22, "C 2p": 4, "O 2p": 3, "P 3p": 2, "N 2p": 1, "the rest": 68}, "shares_of_the_highest_filled_state_percent": {"O 2p": 72, "C 2p": 18, "H 1s": 2, "N 2p": 2, "P 3p": 1, "the rest": 4}, "shares_of_the_lowest_empty_state_percent": {"H 1s": 22, "C 2p": 4, "O 2p": 2, "P 3p": 2, "N 2p": 1, "the rest": 69}}, "structure": {"cell": {"a": 5.502, "b": 7.965, "c": 8.99, "alpha": 98.56, "beta": 101.96, "gamma": 101.45}, "sites": [["Na", "2i", 0.0506, 0.3711, 0.3499], ["C", "2i", 0.2536, 0.1966, 0.7687], ["C", "2i", 0.3002, 0.2928, 0.9362], ["P", "2i", 0.3483, 0.9878, 0.7675], ["P", "2i", 0.4044, 0.3437, 0.6532], ["O", "2i", 0.1703, 0.8855, 0.8591], ["O", "2i", 0.2413, 0.4721, 0.6332], ["O", "2i", 0.2728, 0.8823, 0.6045], ["O", "2i", 0.3138, 0.5941, 0.2754], ["O", "2i", 0.3485, 0.2223, 0.4852], ["O", "2i", 0.3742, 0.9749, 0.1481], ["N", "2i", 0.028, 0.844, 0.3009], ["H", "2i", 0.0824, 0.8962, 0.4183], ["H", "2i", 0.0983, 0.7314, 0.289], ["H", "2i", 0.1316, 0.9254, 0.2441], ["H", "2i", 0.23, 0.4118, 0.9389], ["H", "2i", 0.2014, 0.2111, 1.0031], ["H", "2i", 0.2473, 0.9162, 0.9757], ["H", "2i", 0.4998, 0.188, 0.4549], ["H", "2i", 0.5033, 0.328, 0.9927]], "relaxed_in": "r²SCAN+rVV10", "starting_structure": "a measured one from the Crystallography Open Database"}, "ground_state": {"method": "r²SCAN+rVV10", "program": "our DFT code", "energy_above_hull_meV_per_atom": 82, "magnetic_order": "none"}, "notes_on_the_results": {"notes": ["The rest of the states lies in shells that aren't named, such as most elements' outer s, or in no orbital, as between the atoms. At the conduction-band bottom it is so large that the named shells are a poor description. Most metals' empty p shells aren't projected on, so their neighbours' counts and shares take in part of that weight."]}, "run_times": {"this_property": ["Our DFT code, r²SCAN+rVV10 single point with density of states (40 atoms, 60 k-points, 616-point k-mesh for the density of states): 87 s on 16 vCPUs (AMD EPYC)."]}}